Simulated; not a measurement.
{"material": "amorphous Al₀.₉Si₀.₁O₁.₅₅ on Si", "family": "amorphous insulators on silicon, germanium and other cubic channels", "design": {"channel": "Si", "host": "Al", "guest": "Si", "share": 0.1, "nitrogen": 0}, "what": "one cell of amorphous Al₀.₉Si₀.₁O₁.₅₅", "formula": "Al44O76Si5", "method": "Quenched from the melt with the learned potential PET-MAD, which also gave the vibrations, and relaxed with its cell in r²SCAN (our DFT code). The gap with vibrations is from one snapshot, so its difference from the gap at rest is noisy. A gap is at Γ. It passes over one filled level for every 20 anions, and up to as many empty ones that are spread over fewer than ten atoms. Our DFT code is version 0.2.0, and VASP is version 6.6.1, in our patched build r10. PET-MAD gives forces in two ways, as the gradient of its energy and by a quicker direct prediction, which needn't agree with it. This cell was quenched with the gradient, and the glasses in the method's own check against measurements with the direct forces. The optical permittivity is from r²SCAN in VASP.", "check_against_measurements": {"summary": "This method failed its check, against internal photoemission from one group on 12 channels and photoemission from seven groups on silicon. Between channels, a change in the insulator's conduction edge over the channel's valence edge was 0.68 eV off (root mean square), where 0.5 was allowed and predicting no change gives 0.70. A change of insulator was 0.69 eV off for electrons, against 0.64, and 0.87 for holes, against 0.92. Without silica, both were about twice as far off as predicting no change. Against internal photoemission, the conduction edges of insulators other than silica lay 0.5 eV too low on silicon, on average, and 0.5 eV too high on germanium. Barriers for holes were 0.7 eV too high on average, and Al₂O₃'s and HfO₂'s on silicon 0.9 to 2.3 eV too high. Nine of the alloy channels weren't compared, SiGe among them. The channel's gap, which the barrier for electrons subtracts, is unchecked, as are the density, the permittivity and the bonds.", "properties": {}}, "caveats": ["By our own rule, a cell is partly crystallised if its cations' strongest Bragg peak is over half a perfect crystal's. Glassy ones have 0.15 to 0.4 of it, and some lie between.", "The hybrid's gaps of these glasses can miss those of real films by about 2 eV either way. Silica's is 9.9 eV against a measured 8.9 (Afanas'ev and Stesmans, 2000)."], "quench_ps": 14.1, "partly_crystallised": false, "density_g_cm3": 2.954, "optical_permittivity_zz": 2.639, "gap_ev": {"r2scan": 4.526, "hse06": 5.613, "dielectric_dependent_pbe0": 7.676, "dielectric_dependent_pbe0_with_vibrations": 7.405}, "cations": {"Al": {"anions_around": 4.591, "median_bond_angstrom": 1.812}, "Si": {"anions_around": 4.0, "median_bond_angstrom": 1.618}}, "largest_force_left_ev_angstrom": 0.034, "structure_from_learned_potential": {"lattice_angstrom": [[11.257, 0.0, 0.0], [0.0, 11.257, 0.0], [0.0, 0.0, 11.257]], "sites_fractional": [["Al", 0.1155, 0.8254, 0.8177], ["O", 0.4883, 0.6664, 0.5915], ["O", 0.5633, 0.4474, 0.9132], ["O", 0.3426, 0.9541, 0.4149], ["Al", 0.5408, 0.6243, 0.7326], ["O", 0.0956, 0.3414, 0.3199], ["O", 0.8467, 0.5067, 0.8612], ["Al", 0.5917, 0.2262, 0.0287], ["O", 0.8166, 0.3676, 0.6414], ["Si", 0.8281, 0.474, 0.35], ["Al", 0.6816, 0.7471, 0.0731], ["O", 0.1896, 0.5013, 0.8966], ["O", 0.9861, 0.5098, 0.6645], ["Al", 0.3706, 0.0396, 0.1545], ["O", 0.2465, 0.0836, 0.5798], ["Al", 0.718, 0.7727, 0.6171], ["O", 0.7871, 0.7365, 0.4703], ["O", 0.7529, 0.2811, 0.8764], ["O", 0.0459, 0.0665, 0.6744], ["O", 0.7726, 0.9531, 0.8484], ["O", 0.8263, 0.3323, 0.3087], ["Al", 0.4664, 0.4103, 0.3234], ["O", 0.4813, 0.7216, 0.3634], ["Si", 0.4112, 0.6462, 0.4714], ["O", 0.5201, 0.0759, 0.3987], ["Al", 0.6357, 0.8822, 0.8631], ["O", 0.7035, 0.5391, 0.3591], ["O", 0.6542, 0.3472, 0.1041], ["Al", 0.2139, 0.0588, 0.7268], ["O", 0.1211, 0.1276, 0.3927], ["Al", 0.2854, 0.1671, 0.9242], ["Al", 0.6349, 0.1726, 0.3474], ["O", 0.4187, 0.5079, 0.4365], ["Al", 0.6284, 0.016, 0.5248], ["Al", 0.2076, 0.985, 0.3277], ["O", 0.1236, 0.8585, 0.3742], ["Al", 0.4001, 0.661, 0.9862], ["Al", 0.8878, 0.3598, 0.9006], ["O", 0.9127, 0.5101, 0.2338], ["O", 0.6842, 0.7491, 0.2327], ["Al", 0.9023, 0.6457, 0.5245], ["Al", 0.9832, 0.3524, 0.6326], ["Al", 0.2962, 0.4031, 0.1112], ["O", 0.5543, 0.6591, 0.0317], ["O", 0.1381, 0.2981, 0.6148], ["Al", 0.6063, 0.0122, 0.1149], ["O", 0.1539, 0.1408, 0.8547], ["Al", 0.0103, 0.1519, 0.807], ["O", 0.1623, 0.6866, 0.761], ["Al", 0.238, 0.2512, 0.3382], ["O", 0.4095, 0.6243, 0.8252], ["O", 0.7052, 0.071, 0.2341], ["O", 0.1535, 0.469, 0.123], ["O", 0.0521, 0.6977, 0.5272], ["Si", 0.1408, 0.5675, 0.0126], ["O", 0.7173, 0.143, 0.4867], ["Al", 0.1059, 0.604, 0.6429], ["O", 0.4994, 0.0534, 0.612], ["Al", 0.7837, 0.1178, 0.8858], ["O", 0.278, 0.703, 0.4755], ["O", 0.9676, 0.8694, 0.784], ["O", 0.361, 0.8176, 0.9715], ["Al", 0.809, 0.5133, 0.7087], ["O", 0.2428, 0.917, 0.7863], ["Al", 0.9159, 0.9059, 0.9578], ["O", 0.9331, 0.0778, 0.9181], ["Al", 0.8054, 0.3953, 0.1426], ["Al", 0.069, 0.4877, 0.2594], ["O", 0.331, 0.3592, 0.2537], ["O", 0.1232, 0.6185, 0.3206], ["O", 0.6843, 0.1049, 0.0032], ["O", 0.2365, 0.6714, 0.0527], ["O", 0.3898, 0.4974, 0.0274], ["O", 0.9101, 0.5061, 0.46], ["O", 0.2334, 0.5162, 0.6254], ["O", 0.0873, 0.8557, 0.9727], ["O", 0.8651, 0.9496, 0.1012], ["O", 0.3522, 0.1251, 0.7853], ["O", 0.4992, 0.1367, 0.1179], ["O", 0.4882, 0.9354, 0.2016], ["O", 0.9828, 0.303, 0.7911], ["Si", 0.149, 0.7256, 0.4116], ["Al", 0.5886, 0.4995, 0.0643], ["O", 0.0097, 0.6145, 0.0141], ["Al", 0.5955, 0.6298, 0.294], ["Al", 0.8608, 0.6041, 0.984], ["Al", 0.4167, 0.3831, 0.9031], ["O", 0.9563, 0.2362, 0.513], ["O", 0.5186, 0.9815, 0.8322], ["O", 0.9157, 0.3526, 0.048], ["Al", 0.7566, 0.2249, 0.6154], ["Al", 0.4794, 0.904, 0.3536], ["O", 0.828, 0.126, 0.72], ["O", 0.3304, 0.2663, 0.4784], ["O", 0.7471, 0.5461, 0.0809], ["O", 0.822, 0.6618, 0.6612], ["O", 0.6182, 0.8852, 0.4346], ["O", 0.6221, 0.8817, 0.0206], ["O", 0.6262, 0.7607, 0.7551], ["O", 0.5137, 0.2436, 0.8877], ["O", 0.5232, 0.5176, 0.2147], ["Al", 0.5066, 0.1288, 0.7541], ["Al", 0.8665, 0.9707, 0.714], ["O", 0.2869, 0.1232, 0.2581], ["O", 0.8137, 0.7527, 0.9804], ["Al", 0.2195, 0.8326, 0.0591], ["O", 0.6133, 0.2393, 0.6921], ["Al", 0.9733, 0.2361, 0.3513], ["O", 0.6454, 0.5026, 0.7189], ["Al", 0.278, 0.5491, 0.7767], ["Al", 0.7456, 0.8303, 0.356], ["Al", 0.2816, 0.362, 0.607], ["Al", 0.6315, 0.3564, 0.8016], ["O", 0.3117, 0.2979, 0.9963], ["O", 0.2471, 0.921, 0.182], ["O", 0.3576, 0.3958, 0.7546], ["O", 0.9342, 0.1336, 0.2438], ["O", 0.7484, 0.9273, 0.6158], ["Al", 0.1007, 0.1531, 0.5472], ["O", 0.5735, 0.3084, 0.3469], ["Si", 0.8508, 0.0222, 0.2229], ["O", 0.8559, 0.9288, 0.3313], ["Al", 0.3719, 0.9441, 0.8807], ["Al", 0.386, 0.0911, 0.4978], ["O", 0.325, 0.0394, 0.9998]]}, "structure_after_r2scan": {"lattice_angstrom": [[10.971, 0.047, 0.099], [0.047, 11.187, -0.371], [0.099, -0.371, 11.662]], "sites_fractional": [["Al", 0.1117, 0.8256, 0.8122], ["O", 0.5216, 0.677, 0.5914], ["O", 0.5616, 0.452, 0.9098], ["O", 0.3443, 0.9731, 0.4104], ["Al", 0.539, 0.6182, 0.7419], ["O", 0.0978, 0.331, 0.3328], ["O", 0.8499, 0.5159, 0.8466], ["Al", 0.5855, 0.2338, 0.0279], ["O", 0.816, 0.3622, 0.6432], ["Si", 0.8172, 0.4405, 0.3576], ["Al", 0.6795, 0.7531, 0.0737], ["O", 0.1816, 0.5053, 0.9074], ["O", 0.9832, 0.5094, 0.6541], ["Al", 0.359, 0.0493, 0.1505], ["O", 0.2622, 0.1026, 0.5933], ["Al", 0.6799, 0.754, 0.6063], ["O", 0.7822, 0.7388, 0.4574], ["O", 0.7597, 0.2821, 0.8722], ["O", 0.0622, 0.0566, 0.6704], ["O", 0.7647, 0.9561, 0.8529], ["O", 0.8163, 0.2965, 0.367], ["Al", 0.4806, 0.4196, 0.3171], ["O", 0.4977, 0.7141, 0.3731], ["Si", 0.4299, 0.6474, 0.4745], ["O", 0.5284, 0.0984, 0.4086], ["Al", 0.6336, 0.8739, 0.8755], ["O", 0.6993, 0.5244, 0.358], ["O", 0.6558, 0.362, 0.0919], ["Al", 0.219, 0.0574, 0.7271], ["O", 0.1116, 0.1054, 0.4058], ["Al", 0.2723, 0.1674, 0.9304], ["Al", 0.6646, 0.1878, 0.362], ["O", 0.435, 0.5058, 0.4436], ["Al", 0.6291, 0.0143, 0.528], ["Al", 0.2038, 0.9826, 0.33], ["O", 0.1385, 0.8454, 0.3762], ["Al", 0.3915, 0.667, 0.9854], ["Al", 0.8943, 0.3685, 0.8812], ["O", 0.8972, 0.4556, 0.2345], ["O", 0.6926, 0.747, 0.2274], ["Al", 0.8949, 0.6456, 0.5099], ["Al", 0.9858, 0.3494, 0.6325], ["Al", 0.2978, 0.4098, 0.1163], ["O", 0.5457, 0.6693, 0.0329], ["O", 0.1395, 0.301, 0.6049], ["Al", 0.6076, 0.0281, 0.1173], ["O", 0.1484, 0.1481, 0.8485], ["Al", 0.0026, 0.1417, 0.7948], ["O", 0.1534, 0.679, 0.7632], ["Al", 0.2538, 0.2672, 0.3395], ["O", 0.4011, 0.6196, 0.8271], ["O", 0.7099, 0.0764, 0.2375], ["O", 0.1482, 0.4731, 0.1314], ["O", 0.0521, 0.696, 0.5289], ["Si", 0.1333, 0.5699, 0.0271], ["O", 0.7295, 0.1299, 0.495], ["Al", 0.1059, 0.6028, 0.6362], ["O", 0.4962, 0.0499, 0.6127], ["Al", 0.784, 0.121, 0.8915], ["O", 0.2883, 0.6978, 0.4861], ["O", 0.9611, 0.864, 0.776], ["O", 0.3516, 0.822, 0.9645], ["Al", 0.8045, 0.5135, 0.6994], ["O", 0.241, 0.9135, 0.7809], ["Al", 0.9144, 0.914, 0.9531], ["O", 0.9359, 0.0791, 0.9162], ["Al", 0.8069, 0.4204, 0.1087], ["Al", 0.0616, 0.4716, 0.2718], ["O", 0.3359, 0.3726, 0.2539], ["O", 0.1252, 0.6029, 0.3322], ["O", 0.6907, 0.1174, 0.0124], ["O", 0.2312, 0.6792, 0.059], ["O", 0.3893, 0.5021, 0.0312], ["O", 0.9164, 0.5042, 0.4414], ["O", 0.2398, 0.5146, 0.6304], ["O", 0.0809, 0.8592, 0.963], ["O", 0.8676, 0.9543, 0.0953], ["O", 0.3556, 0.1107, 0.8027], ["O", 0.4893, 0.1453, 0.108], ["O", 0.4842, 0.9557, 0.1994], ["O", 0.9869, 0.2973, 0.7773], ["Si", 0.1576, 0.7164, 0.4189], ["Al", 0.5775, 0.5105, 0.0582], ["O", 0.9999, 0.6228, 0.0324], ["Al", 0.6093, 0.6306, 0.293], ["Al", 0.8606, 0.616, 0.9687], ["Al", 0.4116, 0.3835, 0.9027], ["O", 0.9535, 0.2182, 0.5303], ["O", 0.5202, 0.9745, 0.8353], ["O", 0.926, 0.3755, 0.0216], ["Al", 0.7778, 0.2104, 0.6193], ["Al", 0.4884, 0.9501, 0.3456], ["O", 0.8395, 0.1095, 0.7221], ["O", 0.337, 0.2716, 0.4768], ["O", 0.7467, 0.5638, 0.0672], ["O", 0.8001, 0.6512, 0.6363], ["O", 0.6213, 0.9007, 0.4151], ["O", 0.6206, 0.8901, 0.0282], ["O", 0.6246, 0.7499, 0.7719], ["O", 0.5173, 0.2451, 0.8872], ["O", 0.5267, 0.525, 0.2106], ["Al", 0.511, 0.1173, 0.7574], ["Al", 0.8434, 0.9484, 0.7169], ["O", 0.2801, 0.1331, 0.2603], ["O", 0.8069, 0.7623, 0.9681], ["Al", 0.2103, 0.8424, 0.0539], ["O", 0.6244, 0.2221, 0.6987], ["Al", 0.9802, 0.2138, 0.371], ["O", 0.6381, 0.4918, 0.7188], ["Al", 0.2632, 0.5455, 0.7837], ["Al", 0.7529, 0.8336, 0.349], ["Al", 0.2851, 0.3594, 0.6101], ["Al", 0.6327, 0.3501, 0.8019], ["O", 0.3091, 0.3018, 0.999], ["O", 0.2358, 0.928, 0.1804], ["O", 0.3491, 0.388, 0.7597], ["O", 0.9457, 0.1325, 0.244], ["O", 0.7223, 0.9107, 0.6204], ["Al", 0.1073, 0.1449, 0.5543], ["O", 0.5787, 0.306, 0.3282], ["Si", 0.857, 0.0229, 0.2189], ["O", 0.8669, 0.927, 0.3164], ["Al", 0.366, 0.9483, 0.8796], ["Al", 0.3912, 0.1069, 0.5018], ["O", 0.3047, 0.0406, 0.0034]]}, "run_times": ["r²SCAN and HSE06 on the channel's crystal in our DFT code (8 atoms): 26 s on 16 vCPUs (Intel Xeon).", "melt and quench of the insulator on the channel with PET-MAD, 10 runs (239 atoms): 725 to 1,711 s each on 16 vCPUs (AMD EPYC, Intel Xeon).", "r²SCAN relaxation of the stack in our DFT code, 10 runs (239 atoms): 59 to 265 s each on 16 vCPUs (AMD EPYC, Intel Xeon).", "melt, quench and vibrations of the glass with PET-MAD, on its energy's gradient, 6 runs (125 atoms): 4,463 to 4,611 s each on 4 vCPUs (AMD EPYC).", "r²SCAN relaxation of the glass in our DFT code, 6 runs (125 atoms): 143 to 1,448 s each on 16 vCPUs (AMD EPYC, Intel Xeon).", "levels of the glass in our DFT code, once with HSE06 and twice with dielectric-dependent PBE0, 6 runs (125 atoms): 157 to 767 s each on 16 vCPUs (AMD EPYC, Intel Xeon)."]}